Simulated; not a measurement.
{"formula": "Ni7Rh2Cu", "space_group": "P-1", "property": "Bader charges", "method": {"name": "r²SCAN, with Bader's analysis of the density", "program": "our DFT code", "known_error": "In our tests on over 100 crystals, our DFT code's and VASP's mean charges of an element differed by 0.01 e in the median, and by about 0.3 e at most, in perchlorates, where our DFT code's match a calculation with all the electrons."}, "notes": ["A Bader charge is not an oxidation state: in a salt it's usually smaller, and in an alloy it also counts how the atoms share the space.", "Our own script averages the atoms' charges, and gives any maximum of the density on a bond between two like atoms of a non-metal or metalloid to those atoms.", "Electrons between the atoms, as in an electride, count as an atom's unless the density has a maximum there.", "The remaining notes are on the crystal's structure and ground state.", "r²SCAN can give a metal moments that are too large, or that the real one lacks, and can choose the wrong order."], "caution": "The crystal's structure or ground state is in some doubt; see the notes after the results.", "structure": {"cell": {"a": 4.362, "b": 4.373, "c": 6.703, "alpha": 108.86, "beta": 102.5, "gamma": 99.67}, "sites": [["Ni", "1a", 0, 0, 0], ["Ni", "2i", 0.2032, 0.4015, 0.3971], ["Ni", "2i", 0.2982, 0.6014, 0.1], ["Ni", "2i", 0.4075, 0.8014, 0.8044], ["Rh", "2i", 0.1052, 0.2064, 0.7059], ["Cu", "1f", 0.5, 0, 0.5]], "relaxed_in": "r²SCAN", "starting_structure": "a calculated one from the Alexandria database"}, "values": {"mean_charges_e": {"Ni": 0.07, "Rh": -0.3, "Cu": 0.09}, "mean_basin_volumes_Å3": {"Ni": 10.7, "Rh": 14.4, "Cu": 10.4}}, "ground_state": {"method": "r²SCAN", "program": "our DFT code", "energy_above_hull_meV_per_atom": 23, "magnetic_order": "ferromagnetic"}, "notes_on_the_results": {"notes": ["The remaining notes are on the crystal's structure and ground state.", "The ground state leaves out spin–orbit coupling, which is strong on Rh, and can change or remove the moments, and with them the order and any gap."]}, "run_times": {"this_property": ["Our DFT code, r²SCAN single point with Bader charges (10 atoms, 840 k-points, spin-polarised): 1.7 min on 16 vCPUs (AMD EPYC)."]}}